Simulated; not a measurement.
{"material": "Fdd2 PdF₄(010) on P2₁/c ZrO₂(110)", "family": "junctions of semiconductors and insulators", "design": {"substrate": "ZrO2", "film": "PdF4", "fit": 1}, "method": "One abrupt interface between two stoichiometric slabs in vacuum, at 0 K, with the film strained to the substrate. Indices are on the axes of each space group's standard setting. Each crystal was relaxed beforehand in r²SCAN+rVV10 in VASP. The learned potential PET-MAD ranked its faces and endings, and with D3 chose the arrangement, and but for magnetic metals and some other magnets set the film's thinning and inner displacements and each slab's far face, which DFT holds as they are. r²SCAN+rVV10 in our DFT code (PAW, 480 eV, dipole correction) relaxed up to 6 Å on each side of the interface, and the same atoms of each slab alone, for up to three pairs of endings. The values are those of the pair with the highest work of separation less the cost of its two cuts, which is the potential's less what the bare slabs gain in DFT. That pair's bare film is then compared, by its shape, with a table, made once beforehand, of the substrates that this library's calculations relaxed for the same cut of its face. Here the most like of them lies clearly above the lowest in a cell that tiles this one, of those with no more paired anions. So the film is also started from that lowest slab, strained to fit, and relaxed and run in the same way as the search's. It ends 0.30 J/m² lower, so the work of separation, the film's bare levels and the dipole are that film's. The field that carries the film's band edges to the interface in the joined cell is still fitted with the search's own film. Band edges are those of the unstrained bulk crystals in HSE06, plus any spin–orbit shift, lined up by the atoms' potentials in each slab's middle, and followed to the interface along any field there. The spin–orbit shifts of ZrO₂ and PdF₄ are from r²SCAN in VASP.", "check_against_measurements": {"summary": "The valence offsets were compared with published measurements on 103 pairs, whatever face was measured, and the conduction offsets on 40, many of them derived from measured gaps. They were 0.91 and 0.93 eV off (root mean square). Half of the valence offsets were within 0.38 eV, but 19 missed by over 1 eV, and the worst by 3.9 eV. Sorted afterwards, those with a face that is said to be made neutral by a partly filled plane, or with a warning of a field, did no better than predicting no change, and those with a gap of over 6 eV were about 1.2 eV off. The work and the dipole are unchecked. About a fifth of the library was added after this comparison: most of its magnets, ordered alloys and semimetals, every crystal of over 24 atoms, and those with Pr, Nd or a noble gas.", "properties": {"valence offset": {"bar": "missed, with a mean error in a change of 0.92 eV, against a bar of 0.35 and 1.76 for predicting no change", "least_change_taken_as_resolved": "0.95 eV"}, "conduction offset": {"bar": "missed, with a mean error in a change of 0.70 eV, against a bar of 0.35 and 1.42 for predicting no change", "least_change_taken_as_resolved": "0.95 eV"}}}, "warnings": ["Nothing tests how far the two crystals would react in time, or whether this interface could be grown. Other faces, endings or oxygen contents can give very different values."], "caution": "Some of these results are doubtful; see the notes after them.", "substrate": {"formula": "ZrO2", "space_group": "P2_1/c", "lattice_lengths_A": [5.141, 5.22, 5.318], "face": "(110)", "cells_in_the_ending": 1, "outer_planes_before_relaxing": "ZrO₃, Zr at 0.5 Å, O at 0.8 Å, O at 1.5 Å", "on_the_relaxed_bare_face": "each element's outermost atom lies at a depth of 0.0 Å for O and 0.4 Å for Zr", "hse06_gap_eV": 5.2, "r2scan_rvv10_gap_without_spin_orbit_coupling_eV": 4.13, "spin_orbit_coupling_included": true, "bare_ionisation_energy_eV": 6.92, "bare_electron_affinity_eV": 1.72}, "film": {"formula": "PdF4", "space_group": "Fdd2", "lattice_lengths_A": [9.1, 9.437, 5.586], "face": "(010)", "cells_in_the_ending": 1, "outer_planes_before_relaxing": "F, F at 0.7 Å, Pd at 1.5 Å, F₂ at 2.4 Å (the cut goes through a plane of F₂, and leaves it partly filled, with F)", "on_the_relaxed_bare_face": "each element's outermost atom lies at a depth of 0.0 Å for F and 1.3 Å for Pd", "note": "The lattice lengths are the unstrained crystal's, and the bare levels the strained film's.", "hse06_gap_eV": 2.95, "r2scan_rvv10_gap_without_spin_orbit_coupling_eV": 1.27, "spin_orbit_coupling_included": true, "bare_ionisation_energy_eV": 12.2, "bare_electron_affinity_eV": 9.25}, "fit": "3 cells of PdF₄(010) on 2 of ZrO₂(110), with [101] along [001], in 77.4 Å² and 270 atoms; the film is strained by +2.2% and −0.7% in the plane and −0.2% along its normal", "values": {"valence_offset_eV": -1.15, "conduction_offset_eV": -3.4, "work_of_separation_J_per_m2": 1.08, "shortest_distance_across_A": 2.14, "interface_dipole_eV": 4.13, "alignment": "staggered (type II), with the lower conduction edge in PdF₄ and the higher valence edge in ZrO₂"}, "standard_errors": {}, "definitions": {"valence_offset_eV": "The film's valence edge less the substrate's.", "conduction_offset_eV": "The film's conduction edge less the substrate's.", "work_of_separation_J_per_m2": "The energy to part the interface into two relaxed slabs, with the film still strained.", "shortest_distance_across_A": "The shortest distance between an atom of the substrate and one of the film.", "interface_dipole_eV": "How far joining raises the film's levels against the substrate's, from where a common vacuum level puts them."}, "search": ["the learned potential PET-MAD, with D3's dispersion, relaxed 32 placings, and has a work of separation of 1.76 J/m² for this one, against its own bare slabs", "ZrO₂ ends, before relaxing and in one cell of its face, in ZrO₃, Zr at 0.5 Å, O at 0.8 Å, O at 1.5 Å", "PdF₄ ends, before relaxing and in one cell of its face, in F, F at 0.7 Å, Pd at 1.5 Å, F₂ at 2.4 Å (the cut goes through a plane of F₂, and leaves it partly filled, with F)"], "other_endings": [], "bonding": "shortest distance across 2.14 Å (F–Zr, the film's atom first); contacts within 1.17 times their covalent radii and 0.7 Å of both atoms' shortest: F–Zr 9.0 per nm² at 2.14–2.31 Å", "structure": {"cell_A": [[5.318, 0.0, 0.0], [-1.661, 14.559, 0.0], [0.0, 0.0, 56.0]], "symbols": "O O O Zr Zr O O Zr Zr O O O O O O Zr Zr O O Zr Zr O O O O O O Zr Zr O O Zr Zr O O O O O O Zr Zr O O Zr Zr O O O O O O Zr Zr O O Zr Zr O O O O O O Zr Zr O O Zr Zr O O O O O O Zr Zr O O Zr Zr O O O O O O Zr Zr O O Zr Zr O O O O O O Zr Zr O O Zr Zr O O O O O O Zr Zr O O Zr Zr O O O F F Pd F F F F Pd F F F F Pd F F F F Pd F F F F Pd F F F F Pd F F F F Pd F F F F Pd F F F F Pd F F F F Pd F F F F Pd F F F F Pd F F F F Pd F F F F Pd F F F F Pd F F F F Pd F F F F Pd F F F F Pd F F F F Pd F F F F Pd F F F F Pd F F F F Pd F F F F Pd F F F F Pd F F F F Pd F F F F Pd F F F F Pd F F F F Pd F F F F Pd F F F F Pd F F", "substrate_atoms": 120, "positions_from_the_learned_potential_A": [[2.78, 4.17, 6.95], [0.26, 4.27, 7.0], [3.08, 7.17, 7.08], [1.43, 2.59, 7.32], [1.54, 5.93, 7.45], [1.3, 0.49, 7.29], [-0.24, 2.27, 8.44], [4.1, 4.09, 8.58], [4.94, 0.22, 8.73], [2.44, 2.71, 8.97], [0.06, 5.82, 9.04], [2.69, 5.72, 9.16], [3.74, 0.65, 10.5], [1.09, 0.74, 10.59], [4.1, 3.64, 10.67], [1.44, 6.25, 10.82], [2.37, 2.4, 11.02], [1.44, 4.22, 11.26], [-0.31, 5.97, 11.99], [4.96, 0.51, 12.3], [-0.3, 3.96, 12.49], [2.35, 6.59, 12.6], [0.93, 2.19, 12.7], [3.59, 2.24, 12.76], [3.73, 4.42, 14.15], [1.07, 4.47, 14.2], [4.96, 0.07, 14.31], [2.3, 2.69, 14.42], [2.35, 6.15, 14.61], [2.3, 0.69, 14.92], [0.53, 2.43, 15.63], [-0.36, 4.26, 15.93], [0.53, 0.43, 16.13], [3.18, 3.06, 16.23], [0.93, 5.93, 16.34], [3.59, 5.98, 16.4], [4.56, 0.88, 17.79], [1.9, 0.94, 17.84], [-0.36, 3.81, 17.95], [2.3, 6.44, 18.06], [3.19, 2.61, 18.25], [2.3, 4.44, 18.56], [0.53, 6.17, 19.24], [0.46, 0.72, 19.58], [0.54, 4.16, 19.8], [3.2, 6.76, 19.85], [1.75, 2.39, 19.93], [4.4, 2.47, 20.01], [4.61, 4.66, 21.4], [1.91, 4.63, 21.46], [0.4, 0.37, 21.56], [3.15, 2.91, 21.78], [3.19, 6.31, 22.01], [3.1, 0.89, 22.18], [1.32, 2.6, 22.88], [0.44, 4.41, 23.25], [1.35, 0.53, 23.35], [3.98, 3.44, 23.48], [1.71, 6.06, 23.54], [4.51, 6.22, 23.64], [1.95, 11.45, 6.95], [-0.57, 11.55, 7.0], [2.25, 14.45, 7.08], [0.6, 9.86, 7.32], [0.71, 13.21, 7.45], [0.47, 7.77, 7.29], [-1.07, 9.55, 8.44], [3.27, 11.36, 8.58], [4.11, 7.5, 8.73], [1.6, 9.99, 8.97], [-0.77, 13.1, 9.04], [1.86, 13.0, 9.16], [2.91, 7.93, 10.5], [0.26, 8.02, 10.59], [3.27, 10.92, 10.67], [0.61, 13.53, 10.82], [1.54, 9.68, 11.02], [0.61, 11.5, 11.26], [-1.14, 13.25, 11.99], [4.13, 7.79, 12.3], [-1.14, 11.24, 12.49], [1.52, 13.87, 12.6], [0.1, 9.46, 12.7], [2.76, 9.52, 12.76], [2.9, 11.7, 14.15], [0.24, 11.75, 14.2], [4.13, 7.35, 14.31], [1.47, 9.97, 14.42], [1.52, 13.43, 14.61], [1.47, 7.97, 14.92], [-0.31, 9.71, 15.63], [-1.19, 11.53, 15.93], [-0.3, 7.71, 16.13], [2.35, 10.33, 16.23], [0.1, 13.21, 16.34], [2.76, 13.26, 16.4], [3.73, 8.16, 17.79], [1.07, 8.22, 17.84], [-1.19, 11.09, 17.95], [1.47, 13.72, 18.06], [2.35, 9.89, 18.25], [1.47, 11.72, 18.56], [-0.31, 13.45, 19.24], [-0.38, 7.97, 19.61], [-0.3, 11.44, 19.82], [2.34, 14.08, 19.85], [0.9, 9.66, 19.92], [3.57, 9.73, 20.0], [3.76, 11.91, 21.41], [1.09, 11.88, 21.46], [-0.45, 7.63, 21.62], [2.3, 10.14, 21.74], [2.33, 13.59, 21.94], [2.18, 8.08, 22.06], [0.53, 9.85, 22.9], [-0.44, 11.68, 23.36], [0.57, 7.8, 23.42], [3.32, 10.41, 23.39], [0.83, 13.41, 23.43], [3.65, 13.47, 23.5], [2.66, 3.72, 49.05], [-0.1, 3.68, 48.43], [3.65, 3.35, 47.54], [3.46, 5.07, 46.9], [1.97, 2.72, 46.63], [4.66, 2.73, 45.94], [0.78, 5.09, 45.99], [1.0, 3.47, 45.13], [2.58, 4.03, 44.34], [1.12, 1.65, 44.27], [-0.05, 4.08, 43.62], [3.73, 1.58, 43.61], [2.19, 1.05, 42.77], [1.98, 2.65, 41.89], [3.51, 5.19, 41.91], [0.84, 5.18, 41.26], [4.63, 2.65, 41.28], [4.84, 1.05, 40.4], [1.09, 1.54, 39.55], [2.61, 4.07, 39.56], [3.77, 1.64, 38.9], [-0.06, 3.95, 38.91], [3.68, 3.48, 38.06], [3.47, 5.08, 37.18], [2.01, 2.77, 37.2], [4.67, 2.76, 36.55], [0.81, 5.08, 36.57], [1.02, 3.48, 35.69], [2.59, 3.96, 34.83], [1.11, 1.65, 34.85], [-0.05, 4.07, 34.19], [3.76, 1.53, 34.2], [2.19, 1.05, 33.35], [1.98, 2.65, 32.47], [3.51, 5.19, 32.49], [0.84, 5.18, 31.84], [4.63, 2.65, 31.86], [4.84, 1.05, 30.98], [1.05, 1.62, 30.12], [2.58, 4.09, 30.11], [3.77, 1.65, 29.46], [-0.18, 4.06, 29.23], [3.54, 3.43, 28.55], [3.24, 4.98, 27.57], [1.76, 2.76, 27.87], [4.39, 2.61, 27.0], [0.86, 3.81, 25.32], [0.84, 2.04, 26.3], [2.32, 1.37, 25.28], [-0.12, 1.21, 24.85], [0.33, 8.57, 49.05], [2.9, 8.53, 48.43], [1.32, 8.21, 47.54], [1.14, 9.92, 46.9], [-0.36, 7.57, 46.63], [2.33, 7.59, 45.94], [3.77, 9.94, 45.99], [4.0, 8.32, 45.13], [0.25, 8.89, 44.34], [4.11, 6.5, 44.27], [2.95, 8.93, 43.62], [1.41, 6.44, 43.61], [-0.14, 5.9, 42.77], [-0.35, 7.51, 41.89], [1.18, 10.05, 41.91], [3.83, 10.04, 41.26], [2.31, 7.51, 41.28], [2.51, 5.91, 40.4], [4.08, 6.39, 39.55], [0.28, 8.93, 39.56], [1.44, 6.5, 38.9], [2.93, 8.81, 38.91], [1.35, 8.33, 38.06], [1.15, 9.93, 37.18], [-0.32, 7.62, 37.2], [2.34, 7.61, 36.55], [3.8, 9.93, 36.57], [4.01, 8.33, 35.69], [0.26, 8.82, 34.83], [4.1, 6.5, 34.85], [2.94, 8.92, 34.19], [1.43, 6.38, 34.2], [-0.14, 5.9, 33.35], [-0.35, 7.51, 32.47], [1.18, 10.05, 32.49], [3.83, 10.04, 31.84], [2.31, 7.51, 31.86], [2.51, 5.91, 30.98], [4.06, 6.44, 30.13], [0.05, 8.89, 30.19], [1.35, 6.41, 29.5], [2.49, 8.79, 29.23], [0.86, 8.15, 28.61], [0.32, 9.68, 27.73], [-0.82, 7.39, 27.77], [1.73, 7.33, 27.07], [2.66, 10.1, 26.8], [3.38, 8.05, 26.26], [-0.36, 8.55, 25.22], [2.22, 8.4, 24.75], [3.32, 13.43, 49.05], [0.57, 13.39, 48.43], [-1.0, 13.06, 47.54], [0.47, 0.22, 46.9], [2.64, 12.42, 46.63], [0.0, 12.44, 45.94], [3.1, 0.24, 45.99], [1.67, 13.17, 45.13], [3.24, 13.74, 44.34], [1.78, 11.36, 44.27], [0.62, 13.79, 43.62], [-0.92, 11.29, 43.61], [2.85, 10.76, 42.77], [2.64, 12.36, 41.89], [0.51, 0.34, 41.91], [3.17, 0.33, 41.26], [-0.02, 12.36, 41.28], [0.19, 10.76, 40.4], [1.76, 11.24, 39.55], [3.27, 13.78, 39.56], [-0.88, 11.35, 38.9], [0.6, 13.66, 38.91], [-0.97, 13.18, 38.06], [0.48, 0.23, 37.18], [2.68, 12.47, 37.2], [0.01, 12.46, 36.55], [3.14, 0.23, 36.57], [1.68, 13.18, 35.69], [3.25, 13.67, 34.83], [1.78, 11.35, 34.85], [0.61, 13.78, 34.19], [-0.89, 11.23, 34.2], [2.85, 10.76, 33.35], [2.64, 12.36, 32.47], [0.51, 0.34, 32.49], [3.17, 0.33, 31.84], [-0.02, 12.36, 31.86], [0.19, 10.76, 30.98], [1.72, 11.27, 30.09], [3.49, 13.89, 29.99], [-0.83, 11.46, 29.52], [0.92, 13.88, 29.28], [-0.64, 13.23, 28.54], [0.81, 0.26, 27.3], [2.94, 12.53, 27.96], [0.42, 12.13, 27.24], [1.9, 13.76, 25.9], [2.18, 11.94, 26.31], [3.93, 11.87, 25.47], [1.14, 11.24, 24.85]], "relaxed_positions_A": [[2.78, 4.17, 6.95], [0.26, 4.27, 7.0], [3.08, 7.17, 7.08], [1.43, 2.59, 7.32], [1.54, 5.93, 7.45], [1.3, 0.49, 7.29], [-0.24, 2.27, 8.44], [4.1, 4.09, 8.58], [4.94, 0.22, 8.73], [2.44, 2.71, 8.97], [0.06, 5.82, 9.04], [2.69, 5.72, 9.16], [3.74, 0.65, 10.5], [1.09, 0.74, 10.59], [4.1, 3.64, 10.67], [1.44, 6.25, 10.82], [2.37, 2.4, 11.02], [1.44, 4.22, 11.26], [-0.31, 5.97, 11.99], [4.96, 0.51, 12.3], [-0.3, 3.96, 12.49], [2.35, 6.59, 12.6], [0.93, 2.19, 12.7], [3.59, 2.24, 12.76], [3.73, 4.42, 14.15], [1.07, 4.47, 14.2], [4.96, 0.07, 14.31], [2.3, 2.69, 14.42], [2.35, 6.15, 14.61], [2.3, 0.69, 14.92], [0.53, 2.43, 15.63], [-0.36, 4.26, 15.93], [0.53, 0.43, 16.13], [3.18, 3.06, 16.23], [0.93, 5.93, 16.34], [3.59, 5.98, 16.4], [4.56, 0.88, 17.79], [1.9, 0.94, 17.84], [-0.36, 3.81, 17.95], [2.3, 6.44, 18.06], [3.19, 2.61, 18.25], [2.3, 4.44, 18.56], [0.54, 6.18, 19.28], [0.46, 0.73, 19.56], [0.54, 4.16, 19.79], [3.21, 6.75, 19.88], [1.75, 2.38, 19.95], [4.41, 2.46, 20.03], [4.6, 4.65, 21.42], [1.91, 4.64, 21.47], [0.43, 0.36, 21.57], [3.14, 2.91, 21.73], [3.21, 6.31, 21.99], [3.12, 0.91, 22.21], [1.34, 2.61, 22.89], [0.47, 4.44, 23.26], [1.36, 0.56, 23.35], [4.0, 3.42, 23.46], [1.74, 6.08, 23.54], [4.52, 6.22, 23.64], [1.95, 11.45, 6.95], [-0.57, 11.55, 7.0], [2.25, 14.45, 7.08], [0.6, 9.86, 7.32], [0.71, 13.21, 7.45], [0.47, 7.77, 7.29], [-1.07, 9.55, 8.44], [3.27, 11.36, 8.58], [4.11, 7.5, 8.73], [1.6, 9.99, 8.97], [-0.77, 13.1, 9.04], [1.86, 13.0, 9.16], [2.91, 7.93, 10.5], [0.26, 8.02, 10.59], [3.27, 10.92, 10.67], [0.61, 13.53, 10.82], [1.54, 9.68, 11.02], [0.61, 11.5, 11.26], [-1.14, 13.25, 11.99], [4.13, 7.79, 12.3], [-1.14, 11.24, 12.49], [1.52, 13.87, 12.6], [0.1, 9.46, 12.7], [2.76, 9.52, 12.76], [2.9, 11.7, 14.15], [0.24, 11.75, 14.2], [4.13, 7.35, 14.31], [1.47, 9.97, 14.42], [1.52, 13.43, 14.61], [1.47, 7.97, 14.92], [-0.31, 9.71, 15.63], [-1.19, 11.53, 15.93], [-0.3, 7.71, 16.13], [2.35, 10.33, 16.23], [0.1, 13.21, 16.34], [2.76, 13.26, 16.4], [3.73, 8.16, 17.79], [1.07, 8.22, 17.84], [-1.19, 11.09, 17.95], [1.47, 13.72, 18.06], [2.35, 9.89, 18.25], [1.47, 11.72, 18.56], [-0.32, 13.45, 19.27], [-0.37, 7.99, 19.58], [-0.3, 11.44, 19.8], [2.34, 14.08, 19.87], [0.91, 9.66, 19.95], [3.58, 9.72, 20.02], [3.74, 11.91, 21.42], [1.08, 11.9, 21.46], [-0.4, 7.63, 21.62], [2.3, 10.17, 21.68], [2.33, 13.59, 21.92], [2.23, 8.11, 22.07], [0.53, 9.86, 22.9], [-0.44, 11.67, 23.37], [0.6, 7.81, 23.43], [3.31, 10.39, 23.38], [0.83, 13.41, 23.43], [3.65, 13.46, 23.5], [2.63, 3.68, 49.01], [-0.12, 3.65, 48.39], [3.62, 3.32, 47.5], [3.44, 5.03, 46.86], [1.95, 2.68, 46.6], [4.63, 2.7, 45.9], [0.75, 5.05, 45.96], [0.98, 3.43, 45.1], [2.55, 4.0, 44.31], [1.09, 1.62, 44.24], [-0.07, 4.05, 43.58], [3.71, 1.55, 43.58], [2.16, 1.02, 42.73], [1.95, 2.62, 41.85], [3.48, 5.16, 41.87], [0.82, 5.15, 41.22], [4.61, 2.62, 41.24], [4.81, 1.02, 40.37], [1.06, 1.5, 39.51], [2.58, 4.04, 39.52], [3.74, 1.61, 38.86], [-0.09, 3.92, 38.87], [3.66, 3.44, 38.02], [3.45, 5.05, 37.14], [1.98, 2.73, 37.16], [4.64, 2.72, 36.51], [0.78, 5.05, 36.53], [0.99, 3.44, 35.65], [2.56, 3.93, 34.8], [1.09, 1.61, 34.81], [-0.08, 4.04, 34.15], [3.74, 1.49, 34.16], [2.16, 1.02, 33.31], [1.95, 2.62, 32.43], [3.48, 5.16, 32.45], [0.82, 5.15, 31.8], [4.61, 2.62, 31.82], [4.81, 1.02, 30.94], [1.03, 1.58, 30.08], [2.58, 4.06, 30.08], [3.73, 1.62, 29.44], [-0.17, 3.99, 29.27], [3.56, 3.4, 28.55], [3.33, 4.98, 27.59], [1.77, 2.84, 27.83], [4.39, 2.59, 27.0], [0.83, 3.86, 25.29], [0.86, 2.05, 26.29], [2.35, 1.41, 25.26], [-0.1, 1.19, 24.86], [0.3, 8.54, 49.01], [2.87, 8.5, 48.39], [1.3, 8.17, 47.5], [1.11, 9.89, 46.86], [-0.38, 7.54, 46.6], [2.3, 7.55, 45.9], [3.74, 9.91, 45.96], [3.97, 8.29, 45.1], [0.22, 8.85, 44.31], [4.08, 6.47, 44.24], [2.92, 8.9, 43.58], [1.38, 6.4, 43.58], [-0.17, 5.87, 42.73], [-0.37, 7.47, 41.85], [1.15, 10.01, 41.87], [3.81, 10.0, 41.22], [2.28, 7.47, 41.24], [2.49, 5.87, 40.37], [4.06, 6.35, 39.51], [0.25, 8.89, 39.52], [1.42, 6.46, 38.86], [2.9, 8.77, 38.87], [1.33, 8.3, 38.02], [1.12, 9.9, 37.14], [-0.34, 7.59, 37.16], [2.31, 7.58, 36.51], [3.78, 9.9, 36.53], [3.98, 8.3, 35.65], [0.23, 8.78, 34.8], [4.08, 6.47, 34.81], [2.91, 8.89, 34.15], [1.41, 6.35, 34.16], [-0.17, 5.87, 33.31], [-0.37, 7.47, 32.43], [1.15, 10.01, 32.45], [3.81, 10.0, 31.8], [2.28, 7.47, 31.82], [2.49, 5.87, 30.94], [4.03, 6.4, 30.08], [0.04, 8.86, 30.15], [1.33, 6.38, 29.47], [2.49, 8.74, 29.21], [0.87, 8.12, 28.57], [0.33, 9.64, 27.67], [-0.82, 7.38, 27.75], [1.74, 7.3, 27.05], [2.7, 10.14, 26.87], [3.39, 8.03, 26.24], [-0.36, 8.55, 25.2], [2.22, 8.44, 24.76], [3.3, 13.39, 49.01], [0.54, 13.35, 48.39], [-1.03, 13.03, 47.5], [0.45, 0.18, 46.86], [2.61, 12.39, 46.6], [-0.02, 12.41, 45.9], [3.08, 0.2, 45.96], [1.64, 13.14, 45.1], [3.21, 13.71, 44.31], [1.76, 11.32, 44.24], [0.59, 13.75, 43.58], [-0.94, 11.26, 43.58], [2.82, 10.72, 42.73], [2.62, 12.33, 41.85], [0.49, 0.31, 41.87], [3.14, 0.3, 41.22], [-0.05, 12.33, 41.24], [0.16, 10.72, 40.37], [1.73, 11.21, 39.51], [3.25, 13.75, 39.52], [-0.91, 11.32, 38.86], [0.58, 13.63, 38.87], [-1.0, 13.15, 38.02], [0.46, 0.19, 37.14], [2.65, 12.44, 37.16], [-0.01, 12.43, 36.51], [3.11, 0.19, 36.53], [1.66, 13.15, 35.65], [3.23, 13.63, 34.8], [1.75, 11.32, 34.81], [0.59, 13.74, 34.15], [-0.92, 11.2, 34.16], [2.82, 10.72, 33.31], [2.62, 12.33, 32.43], [0.49, 0.31, 32.45], [3.14, 0.3, 31.8], [-0.05, 12.33, 31.82], [0.16, 10.72, 30.94], [1.69, 11.25, 30.05], [3.47, 13.87, 29.99], [-0.87, 11.41, 29.5], [0.94, 13.85, 29.32], [-0.61, 13.23, 28.54], [0.88, 0.31, 27.32], [2.97, 12.6, 27.91], [0.47, 12.08, 27.25], [1.85, 13.72, 25.85], [2.19, 11.93, 26.3], [3.94, 11.87, 25.45], [1.16, 11.21, 24.85]], "largest_force_eV_per_A": 0.039}, "notes_on_the_results": {"warnings": ["The slab of ZrO₂ carries a field, by which its levels are put 0.20 eV higher at the interface than in its middle. The values are less sure for that.", "Alone, the slab of PdF₄ has states deep in its gap, as a face that isn't fully reconstructed does. Its bare levels, the dipole and the work may therefore be far from a real surface's, and so may the line-up where the crystals hardly bond.", "The joined cell has next to no gap in r²SCAN, so the offsets depend on how the states there are filled.", "The joined cell has rearranged, moving an atom of F in PdF₄ by 2.9 Å, and another search could end elsewhere.", "Alone, the slab of PdF₄ has rearranged, moving an atom of F by 1.9 Å. Its bare levels are that slab's, and the work is measured against it.", "The calculated cell of PdF₄ differs in shape from its measured one by over 5%, so the fit and the strains may not be the real crystal's.", "The joined cell is the search's own, and wasn't started again from the lower bare film, so it may not be the lowest. A lower one would have a higher work, and could have another line-up and dipole.", "The comparison with measurements had each search's own bare slabs and joined cell, so it doesn't test a work that is found this way."]}, "run_times": ["structure search with the learned potential PET-MAD and D3 (270 atoms): 1,072 s on 16 vCPUs (AMD EPYC).", "r²SCAN+rVV10 potentials and edges of a bulk crystal in our DFT code, 2 runs (10 to 12 atoms): 6 to 9 s each on 16 vCPUs (AMD EPYC).", "HSE06 band edges of a bulk crystal in our DFT code, 2 runs (10 to 12 atoms): 7 to 19 s each on 16 vCPUs (AMD EPYC, Intel Xeon).", "r²SCAN+rVV10 relaxation of a slab in our DFT code, 3 runs (120 to 270 atoms): 138 to 4,054 s each on 16 vCPUs (AMD EPYC).", "r²SCAN+rVV10 single point of a slab in our DFT code, 3 runs (120 to 270 atoms): 77 to 652 s each on 16 vCPUs (AMD EPYC).", "r²SCAN+rVV10 relaxation of the film that starts from the table's slab in our DFT code (150 atoms): 971 s on 16 vCPUs (Intel Xeon).", "r²SCAN+rVV10 single point of the film that starts from the table's slab in our DFT code (150 atoms): 454 s on 16 vCPUs (Intel Xeon).", "HSE06 band edges of ZrO₂, at listed points and over the zone, in our DFT code (12 atoms): 13 s on 16 vCPUs (AMD EPYC).", "HSE06 band edges of PdF₄, at listed points and over the zone, in our DFT code (10 atoms): 19 s on 16 vCPUs (Intel Xeon)."]}